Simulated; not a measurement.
{"formula": "FeBrCl2", "space_group": "Imma", "property": "Bader charges", "method": {"name": "r²SCAN+U+rVV10 (U = 2.5 eV on Fe), with Bader's analysis of the density", "program": "our DFT code", "known_error": "In our tests on over 100 crystals, our DFT code's and VASP's mean charges of an element differed by 0.01 e in the median, and by about 0.3 e at most, in perchlorates, where our DFT code's match a calculation with all the electrons."}, "notes": ["A Bader charge is not an oxidation state: in a salt it's usually smaller, and in an alloy it also counts how the atoms share the space.", "Our own script averages the atoms' charges, and gives any maximum of the density on a bond between two like atoms of a non-metal or metalloid to those atoms.", "The remaining notes are on the crystal's structure and ground state.", "In our tests on five chlorides and bromides, the gap in r²SCAN with a U was up to 1.5 eV too narrow.", "r²SCAN+U+rVV10 can choose the wrong magnetic order, or give one to a crystal that really has none."], "caution": "The crystal's structure or ground state is in some doubt; see the notes after the results.", "values": {"mean_charges_e": {"Fe": 1.57, "Br": -0.4, "Cl": -0.58}, "mean_basin_volumes_Å3": {"Fe": 10.6, "Br": 35.0, "Cl": 29.1}}, "structure": {"cell": {"a": 6.686, "b": 10.129, "c": 6.138}, "sites": [["Fe", "4e", 0, 0.25, 0.1548], ["Br", "4e", 0, 0.25, 0.7804], ["Cl", "8g", 0.25, 0.0935, 0.25]], "relaxed_in": "r²SCAN+U+rVV10 (U = 2.5 eV on Fe)", "starting_structure": "a calculated one from the Alexandria database"}, "ground_state": {"method": "r²SCAN+U+rVV10", "program": "our DFT code", "energy_above_hull_meV_per_atom": 67, "magnetic_order": "antiferromagnetic"}, "notes_on_the_results": {"notes": ["The remaining notes are on the crystal's structure and ground state.", "The crystal's relaxation moved far from the starting structure.", "The crystal's relaxation began in space group C2/c with 8 atoms in the primitive cell, and ended within 0.03 Å of the higher symmetry of space group Imma.", "In its magnetic order, a distortion strains the crystal by up to 0.3%, which is averaged out in the structure that is given."]}, "run_times": {"this_property": ["Our DFT code, r²SCAN+U+rVV10 single point with Bader charges (16 atoms, 108 k-points, spin-polarised): 1.8 min on 16 vCPUs (Intel Xeon)."]}}